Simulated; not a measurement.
{"formula": "RbLiReCl6", "space_group": "P-31c", "property": "effective masses", "method": {"name": "r²SCAN+rVV10 without spin–orbit coupling or phonons, as the bare bands' conductivity masses, averaged over each edge's carriers at 300 K", "program": "The DFT code and BoltzTraP2 26.3.1"}, "notes": ["A carrier's mass is the harmonic mean over directions.", "The distance to the next band is the least at one k-point, among the states within 0.1 eV of the edge.", "The masses are averaged over magnetic domains.", "Spin–orbit coupling on its heavy atoms can change the masses markedly.", "The moments are held in their order, which a real crystal may have lost at 300 K. Another order, even of nearly the same energy, can halve or double a heavy mass.", "The remaining notes are on the crystal's structure and ground state.", "Without a U, the gap in r²SCAN+rVV10 of a compound with moments on an open d shell can be several times too narrow.", "With spin–orbit coupling a gap in r²SCAN+rVV10 is usually too narrow, so it needn't be nearer the real one than the gap without.", "The magnetic orders were compared without spin–orbit coupling, which is strong on Re, and can change which is lowest.", "r²SCAN+rVV10 can choose the wrong magnetic order, or give one to a crystal that really has none."], "caution": "Some of these results are doubtful; see the notes after them.", "structure": {"cell": {"a": 6.346, "c": 14.529}, "sites": [["Rb", "2b", 0, 0, 0], ["Li", "2c", "1/3", "2/3", 0.25], ["Re", "2d", "2/3", "1/3", 0.25], ["Cl", "12i", 0.0201, 0.373, 0.6559]], "relaxed_in": "r²SCAN+rVV10", "starting_structure": "a calculated one from the Alexandria database"}, "values": {"electron_mass_mₑ": 14, "electron_masses_by_direction_mₑ": {"in the ab plane": 11, "along c": 32}, "electron_density_of_states_mass_mₑ": 13, "effective_density_of_conduction_states_at_300_K_per_cm3": 1.1e+21, "distance_to_the_next_conduction_band_of_its_spin_eV": 0.0, "hole_mass_mₑ": 6.6, "hole_masses_by_direction_mₑ": {"in the ab plane": 5.3, "along c": 13}, "hole_density_of_states_mass_mₑ": 6.4, "effective_density_of_valence_states_at_300_K_per_cm3": 4.1e+20, "distance_to_the_next_valence_band_of_its_spin_eV": 0.0}, "ground_state": {"method": "r²SCAN+rVV10", "program": "dft", "energy_above_hull_meV_per_atom": 36, "magnetic_order": "antiferromagnetic"}, "notes_on_the_results": {"notes": ["The magnetic cell is twice as large as the crystal's primitive cell. That folds the bands, so the next band can be the same one, brought from another wavevector.", "The remaining notes are on the crystal's structure and ground state.", "The ground state's band edges weren't searched for again with spin–orbit coupling, so its gap with that may be too wide."], "on_the_method": {"known_error": "We have no test on magnets or on bands as narrow as its electrons' and holes', whose masses depend strongly on the functional, and whose real carriers often hop as small polarons."}}, "run_times": {"this_property": ["r²SCAN+rVV10 single point with band energies, 7 runs (36 atoms, 54 k-points, spin-polarised): from 98 s (bands at 22 k-points) to 7.9 min (bands at 160 k-points) on 16 vCPUs (Intel Xeon), summing to 35 min.", "BoltzTraP2, band interpolation and Boltzmann transport (36 atoms, 24 bands, 279 irreducible k-points): 5 s on 4 vCPUs (AMD EPYC).", "Together these used 9.4 vCPU-hours."]}}